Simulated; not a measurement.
{"formula": "NaLaMgTeO6", "space_group": "P2_1/m", "property": "point defect", "of": {"defect": "La vacancy"}, "method": {"name": "r²SCAN supercell at one k-point, searched from several starting structures in PBEsol, corrected for its size, and set against HSE06's band edges", "program": "VASP 6.6.1, with our DFT code for the band edges and the permittivity, and pydefect 0.10.1 for the correction"}, "notes": ["Only the nearest neighbours are listed, so longer bonds may be left out.", "The remaining notes are on the crystal's structure and ground state.", "The gap in r²SCAN is typically 20 to 30% too narrow, by our tests."], "caution": "Some of these results are doubtful; see the notes after them.", "values": {"stable_charges": null, "transition_levels": null, "formation_energy_with_fermi_level_at_valence_band_top_eV": null, "formation_energy_with_fermi_level_in_mid_gap_eV": null}, "structure": {"cell": {"a": 5.569, "b": 5.542, "c": 7.86, "beta": 90.29}, "sites": [["Na", "2e", 0.2364, 0.25, 0.4993], ["La", "2e", 0.2451, 0.25, 0.0012], ["Mg", "2e", 0.7484, 0.25, 0.2682], ["Te", "2e", 0.7445, 0.25, 0.7434], ["O", "2e", 0.6695, 0.25, 0.5132], ["O", "2e", 0.8069, 0.25, 0.9931], ["O", "4f", 0.0162, 0.5051, 0.2662], ["O", "4f", 0.4951, 0.509, 0.2008]], "relaxed_in": "r²SCAN", "starting_structure": "a calculated one from the Materials Project"}, "ground_state": {"method": "r²SCAN", "program": "our DFT code", "energy_above_hull_meV_per_atom": 0, "magnetic_order": "none"}, "notes_on_the_results": {"notes": ["By its imaginary polar vibration the perfect crystal would distort at 0 K, and these numbers are for the undistorted form.", "Charges from +3 to −3 were calculated, in a supercell of 80 atoms whose images lie 11.1 Å apart. There, at one mean-value k-point, away from Γ, VASP relaxed 71 defect structures with PBEsol, and then, with r²SCAN, the best at each charge that the defect held. A relaxation stops, often at its first step in the second functional, once it is predicted to gain under 4 meV more in the first or 8 meV in the second, and that gain is counted. One that runs out of steps may have up to 50 meV left. The size correction (after Kumagai and Oba) uses a static permittivity taken as 14 to 69 by axis. In our DFT code's perturbation theory with r²SCAN a polar vibration is imaginary, at 55i cm⁻¹, so the crystal has no static permittivity of its own, and that vibration is taken as real and very soft.", "The band edges are HSE06's, by our DFT code, 4.7 eV apart. Aligned by the mean electrostatic potential, HSE06's valence-band top lies 0.81 eV below r²SCAN's, and its conduction-band bottom 0.31 eV above r²SCAN's, whose gap is 3.60 eV with the supercell's settings. These values leave out spin–orbit coupling, which hardly changes the ground state's gap. Unless it is said below, a deep level stays put while those edges move, so its depth changes by that edge's shift.", "The defect's levels aren't settled, since at a charge of −1 a run didn't finish or didn't settle.", "The study goes on without counting those runs of the defect, so none of the numbers below is settled. As the Fermi level rises through the gap, the defect's charge goes from +1 to 0, then −2, then −3. (+1/0) lies 0.53 eV above the valence-band top and 4.19 eV below the conduction-band bottom. (0/−2) isn't settled: it comes out 0.91 eV above the valence-band top and 3.81 eV below the conduction-band bottom, but would move towards the trapped hole's level by as much as that one is too deep, divided by its change of charge. The crossing (0/−3) doesn't depend on that, and lies 1.17 eV above the valence-band top. (−2/−3) lies 1.71 eV above the valence-band top and 3.01 eV below the conduction-band bottom: its hole traps itself on a single O (one with 1 La, 1 Mg and 1 Te neighbours). That comes from the closed shell's own orbital, counted from the band edge, which avoids the self-interaction that spreads such a carrier. This level moves with that edge, so HSE06's shift is no part of its depth.", "At a charge of −3, its 11 nearest O (at first 2.44 to 2.89 Å away) move about 0.15 Å outwards. At a charge of 0, with one unpaired electron and 86% of the atoms' spin on two O, one O atom nearby moves 1.1 Å, and then has 1 O at 1.34 Å, while 2 other O atoms move 0.6 to 0.7 Å. At a charge of +1, one O atom nearby moves 2.4 Å, and then has 1 O at 1.44 Å, while one other O atom moves 2.1 Å, and 3 atoms have between them formed 2 O–O bonds of 1.43 Å. At a charge of −2 the defect has the trapped hole. 67% of its orbital is on one O, with 23% on another O nearby. The first O's bond to Te, of 1.89 Å, lengthens by 0.08 Å, its bond to Mg, of 2.01 Å, lengthens by 0.09 Å, and its bond to La, of 2.44 Å, lengthens by 0.22 Å. The O moves 0.21 Å relative to those neighbours. Farther out, one O at 2.65 Å moves most, by 0.57 Å.", "Formation energy, not settled: 1.94 eV with the Fermi level in mid-gap (4.98 eV at the valence-band top and −5.13 eV at the conduction-band bottom), under the conditions of growth that favour the defect most, with a chemical potential, counted from the element at 0 K, of −8.53 eV for La, in equilibrium with O₂ gas at 1000 K and 1 bar, solid Mg₃TeO₆ from the Materials Project, solid Mg₂Te₃O₈ from the Materials Project and solid Na₂TeO₄ from the Materials Project. Under the conditions that favour it least, it costs 2.12 eV more. Where the energy is below zero, the defect would form until it had moved the Fermi level.", "At a charge of −2 the defect can capture an electron from the conduction-band bottom, which frees 3.01 eV. Its luminescence isn't settled, since its levels aren't, so these numbers are only for information. The atoms then move, by 5.9 amu^½ Å in mass-weighted distance, and give 1.29 eV to phonons, so the emission peaks at 1.73 eV. Of that relaxation, 0.48 eV is the correction for the cell's size, mostly for the ions' polarisation beyond it. The motion and its forces are only those within the cell. By the forces that set off that motion, the phonons' mean energy is 60 meV, and so the Huang–Rhys factor is 21. That makes the band 0.65 eV wide at half its height in the cold, and 0.72 eV at 300 K. The two states' parabolas cross 0.58 eV up, which is the classical barrier to capture without light. Any error in HSE06's gap passes into these energies.", "At a charge of +3, +1 and −1 at least one starting structure didn't settle, or rearranged the whole cell, and is left out. At a charge of −1 or above, the vacancy's holes can bond the anions around it in many ways. So further starting structures brought those anions together, or moved one towards the empty site. The most promising new structures, if any, were also relaxed in r²SCAN, and count where it finds them clearly lower. A still lower one isn't ruled out. (+1/0) lies inside r²SCAN's own valence band, and is in the gap only if it really stays put while that edge moves to HSE06's.", "These further numbers aren't settled. A state at a charge of +2 isn't counted, since this method can't put a further, loosely held hole on the same footing as the trapped first one. If it is counted, then by r²SCAN's own states, at +2, +1, 0, −1, −2 and −3, without the trapped one, (+2/+1) lies 0.20 eV above the valence-band top. A carrier in a wide orbital is counted from its band edge there, and moves with it from r²SCAN to HSE06. The energy of so spread a hole depends on the cell. At its one k-point, the perfect crystal's highest filled level lies 0.11 eV below the valence-band top."], "on_the_method": {"known_error": "This sort of defect wasn't checked systematically, but donors' levels deeper than 0.1 eV were 0.4 eV from measured ones on average, and anion vacancies' 0.6 eV; formation energies were 0.5 eV off for Schottky and Frenkel pairs, nearly all in halides, and a like calculation of neutral oxygen vacancies was 0.8 eV off."}}, "run_times": {"this_property": ["Our DFT code, r²SCAN single point (20 atoms, 36 k-points): 9 s on 4 vCPUs (AMD EPYC).", "Our DFT code, HSE06 single point with band energies (20 atoms, 24 k-points, bands at 2 k-points): 61 s on 16 vCPUs (AMD EPYC).", "Our DFT code, r²SCAN single point with band energies (20 atoms, 72 k-points, bands at 4 k-points): 19 s on 4 vCPUs (AMD EPYC).", "Our DFT code, r²SCAN DFPT Γ-point phonons, permittivity and Born charges with their ground state (20 atoms, 36 k-points, further k-points of its own for the field's response): 44 s on 16 vCPUs (AMD EPYC).", "pydefect, finite-size charge corrections, 86 runs: 2 to 6 s each on 4 vCPUs, summing to 3.7 min.", "Its runs, timed or not, include those on the perfect crystal, and any on an element, but not those behind its hull of competing phases."]}}